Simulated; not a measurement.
{"formula": "AgCoF4", "space_group": "Cmmm", "property": "effective masses", "method": {"name": "r²SCAN+U without spin–orbit coupling or phonons, as the bare bands' conductivity masses, averaged over each edge's carriers at 300 K", "program": "The DFT code and BoltzTraP2 26.3.1"}, "notes": ["A carrier's mass is the harmonic mean over directions.", "The distance to the next band is the least at one k-point, among the states within 0.1 eV of the edge.", "The moments are held in their order, which a real crystal may have lost at 300 K. Another order, even of nearly the same energy, can halve or double a heavy mass.", "Values are capped at 50 mₑ. A heavier mass is only rough, and the interpolation's noise can make it far too light.", "These masses can depend strongly on the U, and with the same U two codes differed by a quarter in one of our tests. Real carriers in such a crystal may hop as small polarons, which are left out.", "The remaining notes are on the crystal's structure and ground state.", "In our tests on five chlorides and bromides, the gap in r²SCAN with a U was up to 1.5 eV too narrow. We have tested no fluoride, whose gap may be several eV too narrow.", "r²SCAN+U can choose the wrong magnetic order, or give one to a crystal that really has none."], "caution": "Some of these results are doubtful; see the notes after them.", "values": {"electron_mass_mₑ": 5.5, "electron_masses_by_direction_mₑ": {"along a": 2.1, "along c": 16, "along b": "over 50"}, "electron_density_of_states_mass_mₑ": 9.8, "effective_density_of_conduction_states_at_300_K_per_cm3": 7.7e+20, "distance_to_the_next_conduction_band_of_its_spin_eV": 0.36, "hole_mass_mₑ": 3.5, "hole_masses_by_direction_mₑ": {"along b": 1.8, "along c": 6.5, "along a": 7.4}, "hole_density_of_states_mass_mₑ": 3.6, "effective_density_of_valence_states_at_300_K_per_cm3": 1.7e+20, "distance_to_the_next_valence_band_of_its_spin_eV": 0.0}, "structure": {"cell": {"a": 7.32, "b": 7.334, "c": 3.09}, "sites": [["Ag", "2a", 0, 0, 0], ["Co", "2c", 0.5, 0, 0.5], ["F", "4h", 0.2501, 0, 0.5], ["F", "4i", 0, 0.3268, 0]], "relaxed_in": "r²SCAN+U (U = 2.3 eV on Co)", "starting_structure": "a calculated one, made by putting other elements into a structure from the Materials Project or the Crystallography Open Database and relaxing it with the learned potential PET-OMat"}, "ground_state": {"method": "r²SCAN+U", "program": "dft", "energy_above_hull_meV_per_atom": 27, "magnetic_order": "antiferromagnetic"}, "notes_on_the_results": {"notes": ["Electrons: 2.09 mₑ along a, 16.2 along c and 290 along b, with a harmonic mean of 5.53. Their density-of-states mass, with all bands and valleys, is 9.77 mₑ. At the edge's own wavevector, the next band of its spin lies 0.65 eV higher. Among the states within 0.1 eV of the edge, that vertical distance falls to about 0.36 eV.", "The gap of these bands, 0.73 eV, is well under HSE06's, 2.13, but HSE06 can overstate the gaps of such compounds, so either may be the nearer.", "The magnetic cell is twice as large as the crystal's primitive cell. That folds the bands, so the next band can be the same one, brought from another wavevector.", "The remaining notes are on the crystal's structure and ground state.", "The crystal lies 27 meV per atom above another structure of this formula, one built by analogy with a form of AgPdF₄, in space group P2_1/c."], "on_the_method": {"known_error": "We have no test on magnets or on bands as narrow as its electrons' and holes', whose masses depend strongly on the functional and the U, and whose real carriers often hop as small polarons."}}, "run_times": {"this_property": ["r²SCAN+U single point with band energies, 5 runs (12 atoms, 224 k-points, spin-polarised): from 14 s (bands at 65 k-points) to 20 s (bands at 249 k-points) on 16 vCPUs (AMD EPYC), summing to 89 s.", "BoltzTraP2, band interpolation and Boltzmann transport (12 atoms, 12 bands, 556 irreducible k-points): 11 s on 4 vCPUs (AMD EPYC).", "Together these used 24 vCPU-minutes."]}}